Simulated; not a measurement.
{"formula": "Co3InSn2", "space_group": "P6/mmm", "property": "optical response and colour of a metal", "method": {"name": "r²SCAN", "program": "dft", "known_error": "In our tests on 21 metals, its reflectance near 633 nm missed the measured one by 4 percentage points in the median, but by 19 to 28 in copper, TiN and AuAl₂, and in an earlier test by 38 in VN."}, "notes": ["The spectrum is that of independent particles, without local fields or spin–orbit coupling. The free electrons' damping isn't calculated, but taken as 0.1 eV. The transitions between bands are smeared by 0.1 eV, and their lifetimes, which would smooth peaks and dips, are left out.", "A reflectance is a flat surface's at normal incidence, and the colour is that of its mirror reflection in daylight. They and ε are means over polarisations. The film is free-standing and has that mean ε, and the sunlight is AM1.5G. The sphere is far smaller than the wavelength, and a value for a range is a mean over photon energy.", "These are the figures of the magnetic order that is given, and can change much with that order. The plasma energy and colour can be far off if the moments are false. Its magnetic order, with its orbitals, has less symmetry than the structure, and so adds to any difference between polarisations. Domains, or warmth, would average that part out.", "The lowest plasmon is taken as the first energy at which ε₁ rises through zero with an ε₂ under 2, or under 5 if that zero is sharp. The strongest peak of energy loss can lie far higher. Over 8 eV ε₁ often grazes zero, so the plasmon can be many eV wide, and another zero could have counted. Its energy hasn't been tested against measurement.", "The remaining notes are on the crystal's structure and ground state.", "r²SCAN puts the magnetic metals Cr, Fe and Co too low in energy beside many of their compounds, so one that has been made can seem unstable, most of all where that element is among its competing phases. r²SCAN puts grey tin, the reference for Sn, about 0.1 eV per atom too far below white tin, the metal (against the real difference in Mehl et al., arXiv:2010.07168). So a metal's formation energy can be about 0.1 eV too high for each Sn atom, as our fit to measured intermetallics also finds, with a wide scatter. That changes its energy above the hull only where elemental Sn is a competing phase.", "r²SCAN can give a metal moments that are too large, or that the real one lacks, and can choose the wrong order."], "caution": "The crystal's structure or ground state is in some doubt; see the notes after the results.", "structure": {"cell": {"a": 5.305, "c": 4.227}, "sites": [["Co", "3f", 0.5, 0, 0], ["In", "1a", 0, 0, 0], ["Sn", "2d", "1/3", "2/3", 0.5]], "relaxed_in": "r²SCAN", "starting_structure": "a calculated one, made by putting other elements into a structure from the Materials Project or the Crystallography Open Database and relaxing it with the learned potential PET-OMat"}, "values": {"unscreened_plasma_energy_of_free_electrons_eV": 2.48, "polarisation_of_plasmon_and_onset": "along c", "lowest_plasmon_eV": 14.72, "interband_onset_eV": null, "reflectance_percent": {"450 nm": 46, "550 nm": 48, "633 nm": 50, "650 nm": 51}, "permittivity_at_633_nm": {"ε1": 3.1, "ε2": 17}, "interband_ε2": {"0.5 eV": 39, "0.75 eV": 51, "1 eV": 29, "1.25 eV": 25, "1.5 eV": 23, "2 eV": 17, "3 eV": 13, "5 eV": 13}, "colour_CIELAB": {"L*": 75, "a*": 0, "b*": 3, "C*": 3}, "sunlight_absorbed_by_an_opaque_piece_percent": 48, "daylight_through_a_10_nm_film_percent": 28, "width_of_hyperbolic_range_eV": null, "absorption_of_a_small_sphere_in_water_um2_per_um3": {"400 to 700 nm": 14, "700 to 1350 nm": 4.7}, "mean_interband_ε2_from_800_to_2500_nm": 34}, "ground_state": {"method": "r²SCAN", "program": "dft", "energy_above_hull_meV_per_atom": 34, "magnetic_order": "antiferromagnetic"}, "notes_on_the_results": {"notes": ["The free electrons' plasma energy is 2.48 eV (2.2 across c and 2.9 along c). The plasmon is given for light polarised along c, where the crystal conducts best. That polarisation's ε₁ first rises through zero at 0.29 eV, but with an ε₂ of 77 that is too damped to count as a plasmon. The lowest zero that is sharp, or has little loss, is the plasmon at 14.72 eV.", "Up to 8 eV, the mean ε₂ of the transitions between bands has local peaks of 52 at 0.7 eV and 15 at 4.4 eV. For light polarised along c, the ε₂ of the transitions between bands is already over 1 at 0.3 eV, the lowest energy that is looked at, so no onset is given. A clear window, in which it stays under 1 just above the plasmon, is looked for only where the plasmon lies under 5 eV.", "At 633 nm, by axis, ε is 8.8 + 15i across c and −8.5 + 20i along c. Depending on the polarisation, it reflects 44% across c and 63% along c, a contrast of 19 points.", "The absorption of a small sphere of it in water has no strong, clear peak between 0.5 and 5 eV, but rises to 42 μm² per μm³ by 5 eV. The sphere's plasmon needs ε₁ near −3.5 and a small ε₂.", "From 0.76 eV to 3.27 eV, ε₁ is negative for one polarisation and positive for another, and that is the widest of several such stretches. But to count as hyperbolic it has to be larger in size than ε₂ in both, and no such range is 0.05 eV wide. Within that stretch it comes nearest at 1.92 eV, where ε is 8.5 + 15i across c and −9.0 + 21i along c.", "The order of its spins splits polarisations that the structure makes alike, so its contrast between polarisations and any hyperbolic range may owe something to that order, and aren't given as values.", "The remaining notes are on the crystal's structure and ground state.", "In its magnetic order, a distortion strains the crystal by up to 1.4% and shifts atoms by up to 0.02 Å, which is averaged out in the structure that is given."]}, "run_times": {"this_property": ["r²SCAN single point with independent-particle optics (12 atoms, 480 k-points, 240-point k-mesh for the optics, 186 bands, k·p interpolation between the k-points, spin-polarised): 1.8 min on 16 vCPUs (AMD EPYC)."]}}